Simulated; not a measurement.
{"material": "amorphous Hf₆₇Al₂₃Mg₁₀ oxide", "family": "amorphous high-κ oxides", "design": {"base": "Hf", "second": "Al", "second_percent": 23, "third": "Mg", "third_percent": 10, "fourth": null, "fourth_percent": 0, "nitrogen": 0}, "nominal_atomic_percent": {"Al": 8.26, "Hf": 24.06, "Mg": 3.59, "O": 64.09}, "method": "One cell of this glass, which learned potentials quenched from the melt and DFT then relaxed. One cell's values scatter about the glass's. Springs kept the hot anions from pairing. So fast a quench leaves more disorder than a real glass has, and the composition may really crystallise or unmix. VASP then calculated the cells in r²SCAN+rVV10 at one k-point, without spin. A cell counts as relaxed if no force is over 0.15 eV/Å. A learned potential proposes how the ions follow a strain or a field, and directions in which it slides are pinned. That can leave one cell's modulus a fifth too high. The moduli are Voigt's averages, an upper bound. Neighbours are counted within 1.32 times the cation's usual distance to its three nearest anions, and their means are over the cations. The mean bond length averages each kind of bond's median. The formation energy is from the elements' crystals and molecules, whose runs had their own cutoff and k-meshes, with no correction. The electrons' responses are plain r²SCAN's. The spectrum is of independent electrons on a finer mesh, with the empty bands raised by HSE06's shift. Tauc's line is fitted where α is 30,000 to 200,000 per cm, and no gap is given where it ends well below the cells' lowest transitions. The index is at 633 nm, from ε∞ in a finite field, with that spectrum's dispersion.", "check_against_measurements": {"summary": "Against measurements on dense films and bulk glasses of oxides and oxynitrides, this method's mean error, and its root-mean-square error in a change, were: density 1% low and 5% (45 cases); Young's modulus 18% low and 21% (29 cases); index 1% high and 3% (34 cases); dielectric constant κ 3% low and 37% (76 cases); Tauc gap 13% low and 23% (31 cases, and 1 with no value). Over amorphous materials of all sorts, they were 1% high and 2% for 50 bond lengths, and 1% high and 13% for 53 coordination numbers. No formation energy or thermal conductivity was compared.", "properties": {"density": {"bar": "met", "least_change_taken_as_resolved": "12%"}, "Young's modulus": {"bar": "missed, with an error in a change of 21% (23% among films), against a bar of 11% and 64% for predicting no change", "least_change_taken_as_resolved": "26%"}, "refractive index": {"bar": "missed, with an error in a change of 4.1% among films, against a bar of 3.5% and 19% for predicting no change", "least_change_taken_as_resolved": "7%"}, "dielectric constant κ": {"bar": "missed, with an error in a change of 37% (45% among films), against a bar of 15% and 90% for predicting no change", "least_change_taken_as_resolved": "57%"}, "Tauc gap": {"bar": "missed, with an error in a change of 23%, against a bar of 9% and 39% for predicting no change", "least_change_taken_as_resolved": "26%"}, "mean bond length": {"bar": "missed, with an error in a change of 2.7% among films, against a bar of 2% and 22% for predicting no change", "least_change_taken_as_resolved": "4%"}, "mean coordination number": {"bar": "missed, with an error in a change of 13% (15% among films), against a bar of 10% and 69% for predicting no change", "least_change_taken_as_resolved": "17%"}}}, "atoms_in_the_cell": {"Al": 8, "Hf": 24, "Mg": 4, "O": 64}, "density_g_per_cm3": 7.602, "youngs_modulus_gpa": 140.369, "mean_coordination": 5.583, "mean_bond_length_angstrom": 2.038, "formation_energy_ev_per_atom": -3.536, "static_dielectric_constant": 14.293, "refractive_index": 1.955, "tauc_gap_ev": 5.563, "bulk_modulus_gpa": 109.065, "shear_modulus_gpa": 54.597, "electronic_dielectric_constant": 3.723, "hse06_gap_between_levels_at_gamma_ev": 5.053, "failures": [], "structure_from_the_learned_potential": {"cubic_cell_side_angstrom": 10.712, "positions_angstrom": {"Al": [[9.007, 5.131, 5.681], [5.901, 2.586, 8.302], [10.5, 7.77, 5.557], [4.104, 2.389, 0.589], [7.606, 7.938, 6.176], [0.549, 5.656, 7.62], [8.774, 3.685, 8.42], [10.442, 0.404, 2.464]], "Hf": [[6.979, 10.583, 0.745], [5.285, 5.341, 0.002], [2.792, 10.371, 1.714], [1.317, 9.043, 7.807], [8.638, 5.9, 0.918], [1.579, 1.246, 9.343], [3.309, 7.246, 2.628], [1.448, 4.513, 0.316], [1.698, 2.483, 3.274], [3.242, 4.478, 8.362], [2.785, 7.69, 10.452], [9.435, 2.841, 0.464], [7.563, 8.124, 9.291], [4.544, 9.316, 5.152], [8.795, 0.367, 7.905], [6.614, 2.718, 2.291], [4.635, 7.295, 7.543], [10.362, 9.332, 10.64], [7.788, 10.477, 4.431], [4.525, 10.357, 8.998], [3.084, 1.867, 6.178], [0.433, 5.44, 3.107], [3.351, 5.356, 5.159], [6.752, 2.65, 5.538]], "Mg": [[0.528, 10.708, 5.068], [8.64, 8.152, 2.785], [10.114, 2.352, 5.263], [6.531, 5.809, 3.819]], "O": [[6.92, 6.325, 10.271], [2.003, 8.548, 1.597], [4.997, 9.417, 7.245], [9.146, 7.605, 10.462], [5.027, 2.434, 6.746], [8.552, 3.499, 5.252], [1.44, 5.35, 9.128], [4.042, 6.262, 9.301], [9.82, 9.635, 1.812], [9.022, 2.037, 9.124], [0.203, 3.72, 4.069], [3.203, 3.38, 4.75], [6.628, 7.281, 7.642], [0.597, 2.785, 10.162], [2.003, 6.417, 3.956], [5.205, 3.726, 1.264], [1.186, 0.089, 0.346], [7.317, 3.29, 7.527], [2.558, 0.101, 7.801], [7.663, 6.253, 5.479], [3.845, 0.392, 5.159], [7.303, 9.728, 2.517], [4.495, 5.327, 6.858], [8.363, 9.012, 7.538], [4.42, 6.882, 1.007], [3.086, 1.742, 1.918], [3.669, 9.531, 10.71], [5.518, 1.196, 1.131], [3.092, 8.335, 8.45], [6.233, 3.841, 3.98], [8.113, 1.453, 1.222], [6.077, 9.225, 10.024], [1.965, 6.291, 1.015], [0.085, 10.399, 8.787], [5.223, 3.923, 9.155], [10.292, 6.121, 4.958], [6.061, 0.984, 8.988], [10.133, 0.882, 6.637], [6.701, 1.356, 3.883], [1.012, 9.032, 5.764], [7.396, 6.632, 2.302], [1.992, 4.187, 2.291], [8.495, 10.067, 9.998], [8.873, 4.482, 9.944], [3.508, 1.272, 9.971], [9.595, 0.595, 4.035], [6.519, 8.935, 5.104], [1.34, 1.732, 5.214], [1.977, 5.206, 6.701], [9.017, 8.594, 4.923], [3.224, 3.828, 10.458], [10.688, 2.053, 1.958], [7.96, 3.969, 1.59], [4.613, 6.166, 3.776], [0.091, 7.328, 7.29], [7.529, 0.777, 6.229], [3.943, 9.137, 3.164], [9.775, 4.694, 7.299], [3.713, 7.605, 5.794], [2.375, 2.713, 7.937], [0.973, 8.167, 9.692], [1.363, 0.177, 3.153], [9.946, 6.815, 2.285], [10.344, 4.616, 1.252]]}}, "structure_relaxed_by_dft": {"cubic_cell_side_angstrom": 10.708, "positions_angstrom": {"Al": [[9.007, 5.13, 5.679], [5.912, 2.585, 8.299], [10.506, 7.765, 5.556], [4.105, 2.386, 0.583], [7.612, 7.947, 6.17], [0.558, 5.657, 7.63], [8.778, 3.689, 8.419], [10.446, 0.403, 2.458]], "Hf": [[6.974, 10.575, 0.739], [5.292, 5.339, 0.011], [2.819, 10.367, 1.722], [1.32, 9.04, 7.805], [8.639, 5.902, 0.909], [1.566, 1.241, 9.344], [3.297, 7.241, 2.619], [1.448, 4.505, 0.323], [1.701, 2.481, 3.28], [3.248, 4.468, 8.365], [2.773, 7.666, 10.44], [9.426, 2.842, 0.472], [7.564, 8.123, 9.285], [4.539, 9.303, 5.158], [8.774, 0.372, 7.91], [6.608, 2.715, 2.291], [4.637, 7.275, 7.542], [10.362, 9.331, 10.632], [7.791, 10.479, 4.426], [4.524, 10.357, 8.996], [3.077, 1.868, 6.182], [0.431, 5.437, 3.099], [3.356, 5.359, 5.155], [6.742, 2.653, 5.531]], "Mg": [[0.518, 10.7, 5.069], [8.628, 8.152, 2.78], [10.105, 2.354, 5.266], [6.53, 5.812, 3.813]], "O": [[6.924, 6.328, 10.255], [2.005, 8.553, 1.575], [4.977, 9.401, 7.242], [9.15, 7.606, 10.453], [5.02, 2.433, 6.753], [8.543, 3.503, 5.24], [1.453, 5.37, 9.143], [4.055, 6.25, 9.304], [9.817, 9.633, 1.81], [9.015, 2.041, 9.131], [0.198, 3.713, 4.064], [3.199, 3.375, 4.754], [6.632, 7.284, 7.631], [0.6, 2.789, 10.159], [2.006, 6.405, 3.957], [5.202, 3.714, 1.259], [1.185, 0.095, 0.345], [7.326, 3.291, 7.52], [2.563, 0.091, 7.817], [7.669, 6.262, 5.477], [3.83, 0.382, 5.165], [7.301, 9.73, 2.515], [4.499, 5.307, 6.86], [8.363, 9.018, 7.531], [4.412, 6.872, 1.003], [3.073, 1.749, 1.901], [3.651, 9.525, 10.682], [5.496, 1.171, 1.141], [3.079, 8.298, 8.433], [6.224, 3.845, 3.972], [8.088, 1.461, 1.212], [6.065, 9.218, 10.012], [1.951, 6.293, 1.043], [0.071, 10.397, 8.782], [5.229, 3.914, 9.159], [10.292, 6.119, 4.955], [6.083, 0.978, 8.979], [10.122, 0.876, 6.633], [6.704, 1.362, 3.88], [1.027, 9.023, 5.761], [7.376, 6.629, 2.285], [1.99, 4.186, 2.294], [8.484, 10.061, 9.99], [8.886, 4.492, 9.938], [3.514, 1.283, 9.959], [9.592, 0.603, 4.026], [6.518, 8.935, 5.104], [1.336, 1.726, 5.219], [1.987, 5.21, 6.714], [9.027, 8.605, 4.922], [3.23, 3.832, 10.461], [10.677, 2.053, 1.949], [7.95, 3.974, 1.58], [4.613, 6.17, 3.775], [0.091, 7.325, 7.29], [7.526, 0.781, 6.225], [3.932, 9.136, 3.161], [9.778, 4.695, 7.299], [3.713, 7.582, 5.789], [2.366, 2.709, 7.941], [0.97, 8.17, 9.679], [1.37, 0.181, 3.147], [9.932, 6.815, 2.284], [10.339, 4.611, 1.257]]}}, "run_times": ["melt and quench on the learned potential PET-MAD-S 1.6, 3 runs (97 to 100 atoms): 5,415 to 5,777 s each on 4 vCPUs (Intel Xeon).", "r²SCAN+rVV10 relaxation in VASP, 6 runs (97 to 100 atoms): 268 to 556 s each on 16 vCPUs (AMD EPYC, Intel Xeon).", "r²SCAN response to a field in VASP, 4 runs (98 to 100 atoms): 794 to 1,299 s each on 16 vCPUs (AMD EPYC, Intel Xeon).", "r²SCAN+rVV10 force constants in VASP, 4 runs (98 to 100 atoms): 288 to 723 s each on 16 vCPUs (AMD EPYC).", "r²SCAN+rVV10 elastic constants in VASP, 6 runs (97 to 100 atoms): 693 to 1,341 s each on 16 vCPUs (AMD EPYC, Intel Xeon).", "HSE06 levels in VASP, 4 runs (98 to 100 atoms): 155 to 241 s each on 16 vCPUs (AMD EPYC).", "r²SCAN optical spectrum in VASP, 4 runs (98 to 100 atoms): 534 to 723 s each on 16 vCPUs (AMD EPYC, Intel Xeon).", "melt and quench on the learned potential PET-MAD-S 1.6 (with VASP's single points, to correct its pressure), 3 runs (98 to 100 atoms): 6,756 to 7,122 s each on 4 vCPUs (AMD EPYC, Intel Xeon)."]}